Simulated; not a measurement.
{"formula": "CrNi5", "space_group": "Amm2", "property": "orbital make-up of the electronic states", "method": {"name": "r²SCAN, with Löwdin's projections of the states", "program": "our DFT code", "known_error": "In our tests on 61 crystals, our DFT code and VASP agreed within 0.05 eV on a centre and 1 point on a share nine times in ten, but another choice of orbitals often changes a share by 10 to 60% of itself, and typically moves a centre by 0.1 eV, or by 0.3 for an early metal's d and 0.7 for a metal's p."}, "notes": ["Our DFT code projects the states on free atoms' orbitals, made orthogonal by Löwdin's method, and our own script averages over energy, so counts and shares are approximate.", "A shell's centre is the mean energy of the middle 80% of its filled states, over all its element's atoms, and its marks are the means around their 10% and 90% points. Its count includes its share of the bonds, so a formally empty shell has one too.", "Energies are from the Fermi level, and states are counted down to −12 eV, or −17 for Cr 3d. A shell may have gaps between its marks, so its centre is a mean and needn't be a level. Weight in a distant band can pull a mark far out, and the centre too.", "Densities of states are of both spins, and are converged to about 5%, except beside narrow peaks and in dips. Those at the Fermi level are averaged over about 0.1 eV, so beside a steep edge they take in its tail.", "The rest of the states lies in shells that aren't named, such as most elements' outer s, or in no orbital, as between the atoms. Most metals' empty p shells aren't projected on, so their neighbours' counts and shares take in part of that weight.", "The remaining notes are on the crystal's structure and ground state.", "r²SCAN puts the magnetic metals Cr, Fe and Co too low in energy beside many of their compounds, so one that has been made can seem unstable, most of all where that element is among its competing phases.", "r²SCAN can give a metal moments that are too large, or that the real one lacks, and can choose the wrong order."], "caution": "The crystal's structure or ground state is in some doubt; see the notes after the results.", "structure": {"cell": {"a": 4.057, "b": 2.473, "c": 13.026}, "sites": [["Cr", "2a", 0, 0, 0], ["Ni", "2a", 0, 0, 0.3301], ["Ni", "2a", 0, 0, 0.6675], ["Ni", "2b", 0.5, 0, 0.1112], ["Ni", "2b", 0.5, 0, 0.4382], ["Ni", "2b", 0.5, 0, 0.7756]], "relaxed_in": "r²SCAN", "starting_structure": "a calculated one from the Alexandria database"}, "values": {"filled_shells": {"Cr 3d": {"electrons_per_atom": 5.1, "centre_eV": -2.43, "lower_mark_eV": -4.6, "upper_mark_eV": -0.5}, "Ni 3d": {"electrons_per_atom": 8.8, "centre_eV": -2.28, "lower_mark_eV": -4.2, "upper_mark_eV": -0.7}}, "states_at_the_fermi_level_per_eV_per_atom": 1.31, "mean_states_per_eV_per_atom_in_ranges_from_the_fermi_level": {"−1.5 to 0 eV": 1.73, "−0.3 to 0 eV": 1.21, "0 to 0.3 eV": 1.35, "0 to 1.5 eV": 0.71}, "shares_at_the_fermi_level_percent": {"Ni 3d": 83, "Cr 3d": 11, "the rest": 6}, "states_at_the_fermi_level_per_eV_per_atom_of_its_element": {"Cr 3d": 0.88, "Ni 3d": 1.3}}, "ground_state": {"method": "r²SCAN", "program": "our DFT code", "energy_above_hull_meV_per_atom": 62, "magnetic_order": "ferrimagnetic"}, "notes_on_the_results": {"notes": ["Within 1.5 eV of the Fermi level the density of states, per eV and atom and averaged over about 0.1 eV, is highest (2.45) at the lower end of that range. Within 1.5 eV of the Fermi level it is lowest (0.45) at +0.85 eV.", "The remaining notes are on the crystal's structure and ground state.", "Another structure of this formula, one from Alexandria in space group Cmmm, lies 34 meV per atom below the crystal.", "In its magnetic order, a distortion shifts atoms by up to 0.02 Å, which is averaged out in the structure that is given."]}, "run_times": {"this_property": ["Our DFT code, r²SCAN single point with density of states (12 atoms, 378 k-points, 2,240-point k-mesh for the density of states, spin-polarised): 44 min on 4 vCPUs (Intel Xeon)."]}}